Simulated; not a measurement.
{"formula": "LiIn5O8", "space_group": "F-43m", "property": "band gap", "method": {"name": "HSE06, without phonons or spin–orbit coupling, but for the values that name the coupling", "program": "dft", "known_error": "In our tests on 31 oxides and halides of Zn, Cd, Ga, In, Ge, Sn or Sb, HSE06's gap was nearly always narrower than the measured one, by 0.55 eV on average."}, "values": {"band_gap_eV": 2.47, "gap_type": "direct", "valence_top_at": "Γ", "conduction_bottom_at": "Γ", "least_direct_gap_eV": 2.47, "band_gap_with_spin_orbit_eV": 2.47}, "structure": {"cell": {"a": 9.034}, "sites": [["Li", "4a", 0, 0, 0], ["In", "4c", 0.25, 0.25, 0.25], ["In", "16e", 0.6283, 0.6283, 0.6283], ["O", "16e", 0.384, 0.384, 0.384], ["O", "16e", 0.8669, 0.8669, 0.8669]], "relaxed_in": "r²SCAN", "starting_structure": "a calculated one from the Alexandria database"}, "ground_state": {"method": "r²SCAN", "program": "dft", "energy_above_hull_meV_per_atom": 56, "band_gap_eV": 1.52, "magnetic_order": "none"}, "notes_on_the_results": {"notes": ["Spin–orbit coupling doesn't change the gap in r²SCAN on this structure, and so is taken not to change HSE06's."]}, "run_times": {"this_property": ["HSE06 single point with band energies (14 atoms, 4×4×4 k-mesh, bands at 1 k-point): 17 s on 16 vCPUs (Intel Xeon).", "r²SCAN+SOC single point with band energies (14 atoms, 4×4×4 k-mesh, with a search for the band edges over many further k-points): 17 s on 16 vCPUs (Intel Xeon).", "Together these used 9.1 vCPU-minutes.", "Of these, the runs added for a study of the band edges with spin–orbit coupling (methods run: r²SCAN+SOC) used 4.5 vCPU-minutes.", "A calculation may also rest on runs that weren't added for it."]}}